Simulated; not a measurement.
{"formula": "C34H20N2O8", "space_group": "P-1", "property": "Bader charges", "method": {"name": "r²SCAN+rVV10, with Bader's analysis of the density", "program": "our DFT code", "known_error": "In our tests on over 100 crystals, our DFT code's and VASP's mean charges of an element differed by 0.01 e in the median, and by about 0.3 e at most, in perchlorates, where our DFT code's match a calculation with all the electrons."}, "notes": ["Sites are numbered by element in the order of the structure's list, and are given only where an element's atoms differ by 0.05 e or more.", "A Bader charge is not an oxidation state: in a salt it's usually smaller, and in an alloy it also counts how the atoms share the space.", "Our own script averages the atoms' charges, and gives any maximum of the density on a bond between two like atoms of a non-metal or metalloid to those atoms."], "caution": "The crystal's structure or ground state is in some doubt; see the notes after the results.", "values": {"mean_charges_e": {"C": 0.28, "H": 0.14, "O": -1.22, "N": -1.29}, "charges_of_unlike_sites_e": {"C1": 1.49, "C2": -0.02, "C3": -0.05, "C4": -0.03, "C5": -0.02, "C6": -0.03, "C7": -0.02, "C8": -0.02, "C9": 0.05, "C10": 0.38, "C11": -0.04, "C12": 1.5, "C13": -0.04, "C14": -0.05, "C15": -0.04, "C16": 1.73, "C17": -0.02, "H1": 0.05, "H2": 0.11, "H3": 0.1, "H4": 0.06, "H5": 0.13, "H6": 0.07, "H7": 0.09, "H8": 0.07, "H9": 0.67, "H10": 0.06}, "mean_basin_volumes_Å3": {"C": 9.4, "H": 5.9, "O": 18.1, "N": 11.0}}, "structure": {"cell": {"a": 7.184, "b": 8.675, "c": 10.739, "alpha": 79.06, "beta": 76.64, "gamma": 77.04}, "sites": [["C", "2i", 0.0441, 0.4214, 0.2501], ["C", "2i", 0.0415, 0.468, 0.3764], ["C", "2i", 0.0112, 0.1414, 0.8081], ["C", "2i", 0.055, 0.9655, 0.37], ["C", "2i", 0.1095, 0.9315, 0.2399], ["C", "2i", 0.1209, 0.0751, 0.551], ["C", "2i", 0.1292, 0.5643, 0.5384], ["C", "2i", 0.1757, 0.0418, 0.4173], ["C", "2i", 0.1773, 0.5332, 0.4119], ["C", "2i", 0.1702, 0.7134, 0.8277], ["C", "2i", 0.1815, 0.1779, 0.731], ["C", "2i", 0.2373, 0.6356, 0.6078], ["C", "2i", 0.2361, 0.1445, 0.6036], ["C", "2i", 0.281, 0.9752, 0.1601], ["C", "2i", 0.3411, 0.0843, 0.3341], ["C", "2i", 0.3249, 0.6103, 0.8972], ["C", "2i", 0.3932, 0.0507, 0.2069], ["H", "2i", -0.0341, 0.1677, 0.9065], ["H", "2i", 0.0365, 0.7405, 0.8992], ["H", "2i", 0.217, 0.8264, 0.7834], ["H", "2i", 0.3205, 0.9488, 0.0617], ["H", "2i", 0.3099, 0.5576, 0.3461], ["H", "2i", 0.275, 0.233, 0.768], ["H", "2i", 0.3714, 0.1749, 0.5465], ["H", "2i", 0.4331, 0.1453, 0.3667], ["H", "2i", 0.4559, 0.6169, 0.0357], ["H", "2i", 0.5228, 0.0864, 0.1449], ["O", "2i", 0.1623, 0.4319, 0.15], ["O", "2i", 0.3598, 0.6854, 0.981], ["O", "2i", 0.3895, 0.6834, 0.569], ["O", "2i", 0.404, 0.4749, 0.8755], ["N", "2i", 0.1257, 0.6406, 0.7321]], "relaxed_in": "r²SCAN+rVV10", "starting_structure": "a measured one from the Crystallography Open Database"}, "ground_state": {"method": "r²SCAN+rVV10", "program": "our DFT code", "energy_above_hull_meV_per_atom": 193, "magnetic_order": "none"}, "notes_on_the_results": {"notes": ["The basins leave out 4% of the cell, where the density is under 0.001 electrons per bohr³.", "The remaining notes are on the crystal's structure and ground state.", "Its volume ends 6% smaller than in the measured structure from which it began. The calculation leaves out thermal and zero-point expansion.", "In our tests on crystals of molecules, so narrow a gap in r²SCAN+rVV10 was typically 25 to 40% narrower than HSE06's, which may itself be too narrow."]}, "run_times": {"this_property": ["Our DFT code, r²SCAN+rVV10 single point with Bader charges (64 atoms, 72 k-points): 42 s on 16 vCPUs (AMD EPYC)."]}}